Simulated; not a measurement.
{"step": "Cu(hfac)(cod)* → Cu(cod)* + hfac*", "covered_by": "Al*, 29 in the cell, or 15.9 a nm²", "abbreviations": {"cod": "1,5-cyclooctadiene, C8H12", "hfac": "hexafluoroacetylacetonate, C5HO2F6"}, "face": "θ-CuAl₂(001)", "about": "Part of a network of reactions for the thermal atomic layer deposition of CuAl2 on itself. The slab was cut from the crystal at rev-vdW-DF2's lattice (a = 6.044, c = 4.870 Å), and is 7.1 Å thick, with its lowest 55% of atoms held and Al outermost. In rev-vdW-DF2 it had the lowest surface energy of 29 endings of 9 low-index faces that aren't polar, each in its smallest cell, at chemical potentials midway between those of the film's equilibria with its two neighbouring solids. In rev-vdW-DF2's tests of this slab with Cl, CO and an adatom, a finer k-mesh than the energies' moved an energy of adsorption by up to 0.07 eV (5.8%), a wider cell (where the site was the same) by 0.02 eV (1.8%), and more held layers by 0.10 eV (8.0%), where the percentages are of those energies' mean size. The film is taken to be this form of the crystal, though it may grow in another, or be amorphous.", "method": "Plane-wave PAW DFT in our DFT code. rev-vdW-DF2 made the structures and vibrations, from starts that learned potentials proposed, and r²SCAN+rVV10, optB88-vdW and RPBE are single points on those structures. optB88-vdW is close kin to rev-vdW-DF2, so their agreement shows little. RPBE has no dispersion, so it binds large fragments too weakly, to the slab and to each other. A star marks what is adsorbed. Energies are electronic, with no zero-point energy unless they say so. PET-MAD ran with D3 dispersion. The slab is Al80Cu30, with its lowest 60 atoms held, in a cell of 1.83 nm² by 30 Å, with a dipole correction. Its k-mesh is 2×2 shifted for structures and 3×3 for energies, which are extrapolated from a Gaussian smearing of 0.2 eV. Each energy had a search for lower electronic states. rev-vdW-DF2's also tested for a magnet, and the other methods have spin only where it found one. In a bond or a structure the slab's atoms are marked (s) and the layer's (l), and z is from the slab's highest atom under the layer alone. Atoms count as bonded within 1.22 times the sum of their covalent radii plus 0.1 Å, and hollows of different stacking aren't told apart. Wavenumbers are with the slab held still, so by the reduced mass the stretch of a bond to one of its atoms is too low, by up to about half where that atom is much the lighter. The layer is held still too, so the stretch of a heavy atom's bond to one of its light atoms can be several times too low. The layer serves as the surface. Its atoms stay near their places in the lowest arrangement found in which all touch the slab, and none of the slab's moves by over about 1.8 Å. Each energy is taken against that layer alone. Whatever the equation names is added to the whole layer. Whether such a layer would form, or last at a process's temperature, isn't tested here. Each reactant and product is at its lowest found, in a cell of its own with the whole layer. But Cu(hfac)(cod)* was sought by landing the free molecule, so a lower form may lie behind a barrier. A path may pass through such a form, and the values still count from the given one.", "the_layer_alone_in_rev-vdW-DF2": {"copies_by_their_bonds": {"Al to 4 Al and 1 Cu": 9, "Al to 2 Al": 7, "Al to 1 Al": 7, "no bond to the slab": 3, "Al to 3 Al": 2, "Al to 3 Al and 1 Cu": 1}, "contacts_of_bonding_length_between_copies": {"Al–Al": 73}}, "search": "The learned potential PET-MAD began 32 scans, and refined the lowest. DFT tried 2 of its lowest paths, and a lower one may exist. Moves between sites are taken to be faster than the step.", "known_errors": ["Against 15 barriers of small molecules on Ru, Rh, Ir and NiAl, derived from measurements (three are those of functionals that match molecular beams, one of them RPBE), the mean absolute error was 0.41 eV (46% of the mean size) in rev-vdW-DF2, 0.50 (55%) in r²SCAN+rVV10, 0.35 (39%) in optB88-vdW and 0.16 (18%) in RPBE. On average rev-vdW-DF2 put the 7 from the gas 0.56 eV (77%) too low, the 5 splittings on the surface 0.29 eV (31%) too low and the 3 recombinations 0.28 eV (22%) too high. In rev-vdW-DF2, 29 differences between them of over 0.2 eV (0.87 on average) were 58% off, and 86% had the right sign. So rev-vdW-DF2 missed our pass mark (0.2 eV and 25%, with differences under 50% off and 85% right in sign). RPBE met it. Trends between faces are barely tested. No measured case had a halogen, a precursor or a large ligand, or was on Mo or a silicide.", "In all 26 whole reactions that were checked against tabulated enthalpies (of metal halides, carbonyls and RuO₄), all four methods put the way from the gaseous precursor to the film too far uphill, by a mean 1.6 to 1.9 eV a molecule (47% to 57% of the mean size). Their spread doesn't show this error, and how it's shared among the steps is unknown.", "That check is of clean faces. Among spectators only two values were checked, water's binding among O on Ru and CO's barrier to burning among O on Rh (with 0.44 of a layer, against the measured 0.5), and the mean absolute error was 0.18 eV (20% of the mean size) in rev-vdW-DF2, 0.33 (37%) in r²SCAN+rVV10, 0.18 (21%) in optB88-vdW and 0.27 (30%) in RPBE. These are too few for a pass.", "A lower arrangement may exist. A fragment that is no step's reactant has seldom had such a start.", "Of 161 random states and tops on covered faces, a search twice as long from another seed found one lower by over 0.1 eV for 29 (18%), by 1.12 eV at most, and only a higher one for 25. It found one for 1 of the 2 that had none.", "In 14 random cases with no spin in the narrower cells, VASP's r²SCAN+rVV10 gave the saddles' heights over their two ends within 0.008 eV of this program's on average (1.0% of their mean size), and 0.04 eV at worst."], "outcome": "The top is a saddle that was converged on DFT's forces, with a negative curvature along its mode. DFT relaxations from its two sides gave the structures before and after it. Those could stop at 0.05 eV/Å, so either may be a shelf and no true minimum.", "top_above_the_reactants_eV": {"covered": {"rev-vdW-DF2": 0.18, "r²SCAN+rVV10": 0.16, "optB88-vdW": 0.2, "RPBE": 0.15, "range": "0.05 eV, 29% of their mean size (0.04 eV without RPBE)"}}, "top_above_the_free_molecule_eV": {"covered": {"rev-vdW-DF2": -2.74, "r²SCAN+rVV10": -2.92, "optB88-vdW": -3.06, "RPBE": -0.72, "range": "2.34 eV, 99% of their mean size (0.32 eV without RPBE)", "signs": "agree"}}, "rates": {"about": "By transition-state theory, at kT/h over the highest in free energy of the top and the two sides, with no tunnelling, diffusion or count of equivalent paths. Where two fragments meet, a constant is per site, and is to be multiplied by both coverages. The adsorbate's atoms vibrate harmonically on a rigid slab, with imaginary modes and those under 50 cm⁻¹ raised to that, which understates the entropy of what is loosely bound. They leave out the layer's own vibrations and the entropy of its arrangements. The products apart have no energy here, so no rise to them is counted.", "°C": [200, 300, 400], "forward": {"rev-vdW-DF2_zero_point_change_to_the_top_eV": -0.01, "rev-vdW-DF2_prefactor_over_the_top_at_300_°C_per_s": "2.4e+12", "log10_rate_constant_per_s": {"rev-vdW-DF2": [10.5, 10.9, 11.1], "r²SCAN+rVV10": [10.7, 11.0, 11.2], "optB88-vdW": [10.3, 10.7, 10.9], "RPBE": [10.9, 11.2, 11.4], "range": [0.6, 0.5, 0.5], "range_without_RPBE": [0.4, 0.3, 0.3]}}, "from_the_gas": {"about": "Of an ideal gas that is trapped at every collision, and then either leaves or takes this step, on 15 sites a nm².", "collisions_per_site_and_s_at_10_Pa": [4100.0, 3800.0, 3500.0], "log10_chance_per_collision": {"rev-vdW-DF2": [0.0, 0.0, 0.0], "r²SCAN+rVV10": [0.0, 0.0, 0.0], "optB88-vdW": [0.0, 0.0, 0.0], "RPBE": [-0.1, -0.6, -1.3], "range": [0.1, 0.6, 1.3], "range_without_RPBE": [0.0, 0.0, 0.0]}}}, "in_rev-vdW-DF2": {"apart": {"Cu(hfac)(cod)*": "Cu to 2 Al; O to 1 Al (×2); C to 1 Al"}, "along_the_path": {"before": {"eV_against_the_top_on_the_structures_mesh": -0.09, "parting_Cu1–O27_Å": 2.13, "bonded": "Cu to 2 Al; O to 1 Al (×2); C to 1 Al"}, "top": {"eV_against_the_top_on_the_structures_mesh": 0.0, "parting_Cu1–O27_Å": 2.25, "bonded": "Cu to 3 Al; O to 1 Al (×2); C to 1 Al"}, "after": {"eV_against_the_top_on_the_structures_mesh": -0.46, "parting_Cu1–O27_Å": 3.18, "bonded": "Cu to 4 Al; O to 1 Al (×2); C to 1 Al"}}, "at_the_top": {"bonds_to_the_slab_Å": {"Cu1–Al(l)": [2.45, 2.59, 2.6], "O22–Al(l)": [1.79], "C26–Al(l)": [2.11], "O27–Al(l)": [1.82]}, "own_bonds_Å": {"C2–C4": 1.34, "C4–C6": 1.5, "C6–C9": 1.54, "Cu1–C12": 2.18, "C9–C12": 1.51, "Cu1–C14": 2.18, "C12–C14": 1.38, "C14–C16": 1.52, "C2–C19": 1.5, "C16–C19": 1.54, "O22–C23": 1.33, "C23–C24": 1.35, "C24–C26": 1.49, "C26–O27": 1.45, "C26–C28": 1.52, "C28–F29": 1.37, "C28–F30": 1.36, "C28–F31": 1.36, "C23–C32": 1.52, "C32–F33": 1.36, "C32–F34": 1.35, "C32–F35": 1.36}, "bader_charge_e": "not given, as its basins were doubtful", "work_function_eV": {"the_layer_alone": 4.29, "with_it": 4.15}, "wavenumbers_cm-1": "22 30 35 37 44 54 60 66 74 82 85 92 95 109 118 139 161 165 174 200 217 228 230 268 269 289 307 318 322 365 381 388 468 470 484 494 502 515 554 598 619 644 653 663 681 698 712 728 760 787 806 818 831 851 867 888 931 950 969 975 985 1005 1014 1031 1039 1058 1080 1082 1112 1129 1153 1175 1183 1186 1226 1235 1251 1255 1299 1308 1335 1345 1356 1374 1385 1405 1418 1436 1469 1542 1611 1641 2897 2910 2922 2954 2963 2988 2994 3000 3012 3016 3029 3034 3098", "structure_Å": "Cu1 0.00 0.00 4.67; C2 -1.47 2.12 6.15; H3 -1.28 2.97 5.48; C4 -2.55 1.37 5.88; H5 -3.15 1.64 5.01; C6 -3.04 0.18 6.67; H7 -2.87 0.34 7.75; H8 -4.14 0.10 6.55; C9 -2.44 -1.17 6.24; H10 -2.79 -1.95 6.94; H11 -2.86 -1.46 5.25; C12 -0.94 -1.29 6.15; H13 -0.60 -2.22 5.68; C14 0.02 -0.54 6.79; H15 1.05 -0.94 6.74; C16 -0.21 0.56 7.80; H17 -1.02 0.24 8.47; H18 0.70 0.62 8.43; C19 -0.48 1.98 7.27; H20 -0.81 2.61 8.12; H21 0.46 2.41 6.92; O22 1.12 4.95 4.23; C23 1.75 4.73 5.37; C24 2.47 3.64 5.74; H25 2.96 3.68 6.71; C26 2.59 2.40 4.93; O27 1.30 1.84 4.60; C28 3.40 1.38 5.70; F29 2.83 1.04 6.91; F30 4.64 1.85 5.99; F31 3.56 0.20 5.04; C32 1.56 5.88 6.34; F33 2.01 7.06 5.83; F34 2.20 5.70 7.52; F35 0.24 6.06 6.62; Al(l) -1.52 0.04 2.75; Al(l) 1.54 -1.07 2.89; Al(l) 0.76 1.70 2.87; Al(l) 1.17 4.37 2.53; Al(l) 3.48 2.79 3.06"}}, "notes": ["On the clean face's lowest proposed path DFT found no saddle, as it only falls towards the products, so there is no top to compare."], "doubts": ["Some of these results are doubtful; see the notes after them."], "notes_on_the_results": {"doubts": ["Cu(hfac)(cod)* moves an atom of the slab or the layer by 1.56 Å, so it doesn't simply lie on the face as that was cut.", "In rev-vdW-DF2 4 of 5 starts of Cu(hfac)(cod)* on the clean face didn't stay as they were. The lowest of those became Cu(cod)* + hfac*, 0.62 eV below the given state, which may be short-lived.", "On PET-MAD 19 of 112 starts of Cu(hfac)(cod)* on the clean face broke up, so it may split as it lands. Its state is only the lowest that stayed whole.", "On a rigid slab the saddle has no imaginary mode, so its lowest one is left out of the rates."]}, "run_times": ["a search for a fragment's layers with the learned potential PET-MAD (140 atoms): 4,751 s on 16 vCPUs (AMD EPYC).", "anneals by molecular dynamics, and relaxations with a learned potential, and not DFT (139 atoms): 157 s on one shared H100.", "relaxations with a learned potential, and not DFT (139 atoms): 3 s on one shared H100.", "rev-vdW-DF2 relaxation of a slab in our DFT code, 5 runs (139 atoms): 76 to 296 s each on 16 vCPUs (AMD EPYC, Intel Xeon).", "rev-vdW-DF2 single point on a slab in our DFT code, with a search for lower electronic states, 2 runs (139 atoms): 48 to 547 s each on 16 vCPUs (AMD EPYC, Intel Xeon).", "a search for a fragment's poses with the learned potential PET-MAD (174 atoms): 3,572 s on 16 vCPUs (Intel Xeon).", "a search for a step's saddles with the learned potential PET-MAD (174 atoms): 2,933 s on 16 vCPUs (AMD EPYC).", "rev-vdW-DF2 search for a saddle and its ends in our DFT code, with the learned potential PET-MAD choosing the steps (174 atoms): 6,341 s on 16 vCPUs (Intel Xeon).", "a run of our DFT code that needed more memory, 2 runs (139 to 174 atoms): 433 to 448 s each on 16 vCPUs (Intel Xeon).", "rev-vdW-DF2 single point on a slab in our DFT code, with a search for lower electronic states, 2 runs (139 to 174 atoms): 208 to 211 s each on 32 vCPUs (AMD EPYC, Intel Xeon).", "r²SCAN+rVV10 single point on a slab in our DFT code, with a search for lower electronic states, 2 runs (139 to 174 atoms): 388 to 519 s each on 16 vCPUs (Intel Xeon).", "optB88-vdW single point on a slab in our DFT code, with a search for lower electronic states, 2 runs (139 to 174 atoms): 80 to 329 s each on 16 vCPUs (AMD EPYC, Intel Xeon).", "RPBE single point on a slab in our DFT code, with a search for lower electronic states, 2 runs (139 to 174 atoms): 141 to 186 s each on 16 vCPUs (Intel Xeon).", "rev-vdW-DF2 force constants of an adsorbate by finite differences in our DFT code, 6 runs (174 atoms): 823 to 2,877 s each on 16 vCPUs (AMD EPYC, Intel Xeon)."]}